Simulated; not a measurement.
{"formula": "Cs3Na(CO3)2", "space_group": "P-3m1", "property": "band gap", "method": {"name": "HSE06, without phonons or spin–orbit coupling, but for the values that name the coupling", "program": "dft", "known_error": "In our tests on crystals other than halides to which it gave 4 to 6 eV, HSE06 missed 14 measured band gaps by 0.4 eV on average, nearly always too narrow, and 28 edges of absorption by as much, either way."}, "structure": {"cell": {"a": 6.001, "c": 7.125}, "sites": [["Cs", "1a", 0, 0, 0], ["Cs", "2d", "1/3", "2/3", 0.2674], ["Na", "1b", 0, 0, 0.5], ["C", "2d", "1/3", "2/3", 0.7059], ["O", "6i", 0.2087, 0.7913, 0.705]], "relaxed_in": "r²SCAN", "starting_structure": "a calculated one from the Alexandria database"}, "values": {"band_gap_eV": 5.14, "gap_type": "direct", "valence_top_at": "Γ", "conduction_bottom_at": "Γ", "least_direct_gap_eV": 5.14, "band_gap_with_spin_orbit_eV": 5.14}, "ground_state": {"method": "r²SCAN", "program": "dft", "energy_above_hull_meV_per_atom": 40, "band_gap_eV": 4.03, "magnetic_order": "none"}, "notes_on_the_results": {"notes": ["Spin–orbit coupling doesn't change the gap in r²SCAN on this structure, and so is taken not to change HSE06's."]}, "run_times": {"this_property": ["HSE06 single point with band energies (12 atoms, 3×3×3 k-mesh, bands at 4 k-points): 12 s on 16 vCPUs (Intel Xeon).", "r²SCAN+SOC single point with band energies (12 atoms, 4×4×4 k-mesh, with a search for the band edges over many further k-points): 5 s on 16 vCPUs (Intel Xeon).", "Together these used 4.5 vCPU-minutes.", "Of these, the runs added for a study of the band edges with spin–orbit coupling (methods run: r²SCAN+SOC) used 80 vCPU-seconds.", "A calculation may also rest on runs that weren't added for it."]}}